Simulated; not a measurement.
{"formula": "CaZn3Ga2", "space_group": "Immm", "property": "optical response and colour of a metal", "method": {"name": "r²SCAN", "program": "dft", "known_error": "In our tests on 21 metals, its reflectance near 633 nm missed the measured one by 4 percentage points in the median, but by 19 to 28 in copper, TiN and AuAl₂, and in an earlier test by 38 in VN."}, "notes": ["The spectrum is that of independent particles, without local fields or spin–orbit coupling. The free electrons' damping isn't calculated, but taken as 0.1 eV. The transitions between bands are smeared by 0.1 eV, and their lifetimes, which would smooth peaks and dips, are left out.", "A reflectance is a flat surface's at normal incidence, and the colour is that of its mirror reflection in daylight. They and ε are means over polarisations. The film is free-standing and has that mean ε, and the sunlight is AM1.5G. The sphere is far smaller than the wavelength, and a value for a range is a mean over photon energy.", "The lowest plasmon is taken as the first energy at which ε₁ rises through zero with an ε₂ under 2, or under 5 if that zero is sharp. The strongest peak of energy loss can lie far higher. Over 8 eV ε₁ often grazes zero, so the plasmon can be many eV wide, and another zero could have counted. Its energy hasn't been tested against measurement."], "structure": {"cell": {"a": 4.318, "b": 7.569, "c": 13.423}, "sites": [["Ca", "4i", 0, 0, 0.1362], ["Zn", "4g", 0, 0.338, 0], ["Zn", "8l", 0, 0.1943, 0.331], ["Ga", "4h", 0, 0.3353, 0.5], ["Ga", "4j", 0.5, 0, 0.3146]], "relaxed_in": "r²SCAN", "starting_structure": "a calculated one from the Alexandria database"}, "values": {"unscreened_plasma_energy_of_free_electrons_eV": 4.49, "least_unscreened_plasma_energy_over_polarisations_eV": 4.03, "polarisation_of_plasmon_and_onset": "along a", "lowest_plasmon_eV": 13.03, "interband_onset_eV": null, "reflectance_percent": {"450 nm": 68, "550 nm": 66, "633 nm": 64, "650 nm": 64}, "permittivity_at_633_nm": {"ε1": -4.8, "ε2": 33}, "interband_ε2": {"0.5 eV": 67, "0.75 eV": 47, "1 eV": 39, "1.25 eV": 33, "1.5 eV": 32, "2 eV": 33, "3 eV": 15, "5 eV": 4.8}, "plasmonic_quality_−ε1/ε2_at_633_nm": 0.14, "colour_CIELAB": {"L*": 85, "a*": -1, "b*": -1, "C*": 2}, "sunlight_absorbed_by_an_opaque_piece_percent": 34, "daylight_through_a_10_nm_film_percent": 13, "width_of_hyperbolic_range_eV": 0.0, "absorption_of_a_small_sphere_in_water_um2_per_um3": {"400 to 700 nm": 10, "700 to 1350 nm": 4.1}, "mean_interband_ε2_from_800_to_2500_nm": 41}, "ground_state": {"method": "r²SCAN", "program": "dft", "energy_above_hull_meV_per_atom": 101, "magnetic_order": "none"}, "notes_on_the_results": {"notes": ["The free electrons' plasma energy is 4.49 eV (5.2 along a, 4.2 along b and 4.0 along c). The plasmon is given for light polarised along a, where the crystal conducts best. That polarisation's ε₁ first rises through zero at 1.35 eV, but with an ε₂ of 24 that is too damped to count as a plasmon. The lowest zero that is sharp, or has little loss, is the plasmon at 13.03 eV.", "For light polarised along a, the ε₂ of the transitions between bands is already over 1 at 0.3 eV, the lowest energy that is looked at, so no onset is given. A clear window, in which it stays under 1 just above the plasmon, is looked for only where the plasmon lies under 5 eV.", "At 633 nm, depending on the polarisation, it reflects 62% along a, 63% along b and 67% along c, a contrast of 6 points by the unrounded values.", "The absorption of a small sphere of it in water has no strong, clear peak between 0.5 and 5 eV, but rises to 98 μm² per μm³ by 5 eV. The sphere's plasmon needs ε₁ near −3.5 and a small ε₂.", "From 1.21 eV to 1.78 eV, ε₁ is negative for one polarisation and positive for another, and that is the widest of several such stretches. But to count as hyperbolic it has to be larger in size than ε₂ in both, and no such range is 0.05 eV wide. Within that stretch it comes nearest at 1.48 eV, where ε is 4.4 + 28i along a, 15 + 31i along b and −9.7 + 39i along c."]}, "run_times": {"this_property": ["r²SCAN single point with independent-particle optics (12 atoms, 300 k-points, 150-point k-mesh for the optics, 148 bands, k·p interpolation between the k-points): 2.6 min on 4 vCPUs (Intel Xeon)."]}}